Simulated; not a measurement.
{"formula": "SrPdPtSn", "space_group": "R3m", "property": "optical response and colour of a metal", "method": {"name": "r²SCAN", "program": "dft", "known_error": "In our tests on 21 metals, its reflectance near 633 nm missed the measured one by 4 percentage points in the median, but by 19 to 28 in copper, TiN and AuAl₂, and in an earlier test by 38 in VN."}, "notes": ["The spectrum is that of independent particles, without local fields or spin–orbit coupling. The free electrons' damping isn't calculated, but taken as 0.1 eV. The transitions between bands are smeared by 0.1 eV, and their lifetimes, which would smooth peaks and dips, are left out.", "A reflectance is a flat surface's at normal incidence, and the colour is that of its mirror reflection in daylight. They and ε are means over polarisations. The film is free-standing and has that mean ε, and the sunlight is AM1.5G. The sphere is far smaller than the wavelength, and a value for a range is a mean over photon energy. The dip is the lowest clear local minimum from 390 to 750 nm, and its place is only rough.", "The lowest plasmon is taken as the first energy at which ε₁ rises through zero with an ε₂ under 2, or under 5 if that zero is sharp. The strongest peak of energy loss can lie far higher. Over 8 eV ε₁ often grazes zero, so the plasmon can be many eV wide, and another zero could have counted. Its energy hasn't been tested against measurement."], "structure": {"cell": {"a": 4.593, "c": 15.766}, "sites": [["Sr", "3a", 0, 0, 0], ["Pd", "3a", 0, 0, 0.1975], ["Pt", "3a", 0, 0, 0.8009], ["Sn", "3a", 0, 0, 0.4959]], "relaxed_in": "r²SCAN", "starting_structure": "a calculated one from the Alexandria database"}, "values": {"unscreened_plasma_energy_of_free_electrons_eV": 5.88, "least_unscreened_plasma_energy_over_polarisations_eV": 2.65, "polarisation_of_plasmon_and_onset": "across c", "lowest_plasmon_eV": 10.52, "interband_onset_eV": null, "reflectance_percent": {"450 nm": 39, "550 nm": 51, "633 nm": 59, "650 nm": 61}, "permittivity_at_633_nm": {"ε1": -4.9, "ε2": 7.3}, "dip_in_reflectance": {"wavelength_nm": 400, "reflectance_percent": 29}, "interband_ε2": {"0.5 eV": 32, "0.75 eV": 12, "1 eV": 6.1, "1.25 eV": 4.2, "1.5 eV": 7.2, "2 eV": 6.7, "3 eV": 5.3, "5 eV": 4.7}, "plasmonic_quality_−ε1/ε2_at_633_nm": 0.67, "colour_CIELAB": {"L*": 77, "a*": 1, "b*": 14, "C*": 14}, "sunlight_absorbed_by_an_opaque_piece_percent": 38, "daylight_through_a_10_nm_film_percent": 53, "width_of_hyperbolic_range_eV": 0.65, "absorption_of_a_small_sphere_in_water_um2_per_um3": {"400 to 700 nm": 35, "700 to 1350 nm": 3.0}, "mean_interband_ε2_from_800_to_2500_nm": 9.8}, "ground_state": {"method": "r²SCAN", "program": "dft", "energy_above_hull_meV_per_atom": 42, "magnetic_order": "none"}, "notes_on_the_results": {"notes": ["The free electrons' plasma energy is 5.88 eV (7.0 across c and 2.6 along c). The plasmon is given for light polarised across c, where the crystal conducts best. That polarisation's ε₁ first rises through zero at 2.99 eV, but with an ε₂ of 4.4 that is too damped to count as a plasmon. With such a loss a zero counts only if its width is under a fifth of its energy, and this one's width is 1.15 eV. The lowest zero that is sharp, or has little loss, is the plasmon at 10.52 eV.", "Up to 8 eV, the mean ε₂ of the transitions between bands has local peaks of 9.6 at 1.7 eV and 7.0 at 4.4 eV. For light polarised across c, the ε₂ of the transitions between bands is already over 1 at 0.3 eV, the lowest energy that is looked at, so no onset is given. A clear window, in which it stays under 1 just above the plasmon, is looked for only where the plasmon lies under 5 eV.", "At 633 nm, by axis, ε is −7.7 + 6.1i across c and 0.78 + 9.8i along c. Depending on the polarisation, it reflects 68% across c and 40% along c, a contrast of 28 points.", "Between 0.5 and 5 eV, a small sphere of it in water absorbs with its most prominent peak at 2.70 eV, where its cross-section for each volume is 49 μm² per μm³ and ε is −2.4 + 4.3i for the polarisation that absorbs most. By 5 eV that cross-section has risen further, to 88. The sphere's plasmon needs ε₁ near −3.5 and a small ε₂.", "From 0.89 eV to 1.54 eV the crystal is hyperbolic: ε₁ is negative for one polarisation and positive for another, and in both larger in size than ε₂. The loss matters least at 1.16 eV, where ε is −37 + 9.3i across c and 9.6 + 1.7i along c. Its lower end is set by the positive ε₁, and just beyond it ε is 2.5 + 2.5i along c. Its upper end is set by the positive ε₁, and just beyond it ε is 18 + 18i along c."]}, "run_times": {"this_property": ["r²SCAN single point with independent-particle optics (4 atoms, 675 k-points, 74 bands, k·p interpolation between the k-points): 53 s on 4 vCPUs (AMD EPYC)."]}}